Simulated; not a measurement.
{"formula": "BaSbTeO6", "space_group": "P312", "property": "electric field gradients and quadrupole couplings", "method": {"name": "r²SCAN", "program": "dft", "known_error": "In our tests on 74 crystals, none a known magnet or with a U, 83 quadrupole couplings lay typically 10% from the measured ones, but small ones can be far off, and in four salts with nearly degenerate d orbitals Fe's Mössbauer splittings were mostly 1.6 to 3 times too large."}, "notes": ["The gradients are for atoms at rest. Vzz is the tensor's principal value of largest size. A coupling is the size of eQVzz/h, for the isotope's tabulated quadrupole moment Q (Stone, IAEA, INDC(NDS)-0833, 2021).", "Spin–orbit coupling is left out, which can move the gradients at and beside Sb and Te. In our tests it moved some heavy elements' by next to nothing, and Bi's in Bi₂Se₃ by over half.", "The gradients are those of the magnetic state, whose order, uneven filling of the orbitals or slight distortion can give a site a gradient or an asymmetry that the structure's symmetry forbids. Where it makes a site's atoms differ, the largest is given. An NQR line leaves out the hyperfine field of that order, which would split it.", "The remaining notes are on the crystal's structure and ground state.", "Without a U, r²SCAN can turn an insulating oxide or halide with moments into a metal.", "r²SCAN can give a metal moments that are too large, or that the real one lacks, and can choose the wrong order.", "By the formula's charges, its Sb or Te has a partly filled s shell, so in the real crystal those ions may split into two valences, and have no moments. In our tests the lowest forms of BaBiO₃, SrBiO₃ and BiO₂ had two Bi sites and no moments."], "caution": "Some of these results are doubtful; see the notes after them.", "structure": {"cell": {"a": 5.444, "c": 5.76}, "sites": [["Ba", "1a", 0, 0, 0], ["Sb", "1d", "1/3", "2/3", 0.5], ["Te", "1f", "2/3", "1/3", 0.5], ["O", "6l", 0.0079, 0.3901, 0.6963]], "relaxed_in": "r²SCAN", "starting_structure": "a calculated one from the Alexandria database"}, "values": {"sites": {"Ba": {"Vzz_1e21_V_per_m2": -8.55, "asymmetry": 0.0, "isotope": "137Ba", "quadrupole_coupling_size_MHz": 48.8, "highest_NQR_line_MHz": 24.4}, "Sb": {"Vzz_1e21_V_per_m2": 3.06, "asymmetry": 0.0, "Vzz_axis": "along c", "isotope": "121Sb", "quadrupole_coupling_size_MHz": 40.1, "highest_NQR_line_MHz": 12.0}, "Te": {"Vzz_1e21_V_per_m2": 2.71, "asymmetry": 0.0}, "O": {"Vzz_1e21_V_per_m2": 9.51, "asymmetry": 0.74, "isotope": "17O", "quadrupole_coupling_size_MHz": 5.89, "highest_NQR_line_MHz": 1.63}}}, "ground_state": {"method": "r²SCAN", "program": "dft", "energy_above_hull_meV_per_atom": 130, "magnetic_order": "ferromagnetic", "kind_of_order_is_decided_in_this_method": false}, "notes_on_the_results": {"notes": ["By Löwdin's projections, Sb's p orbital along the axis of Vzz holds 0.57 electrons, and the two across it 0.59 each on average. These counts move charge from anions to cations, so they compare only between sites with like neighbours, and to about 0.03 electron. In our tests an imbalance of under 0.2 electron followed the gradient poorly.", "At Ba, Te and O, a coarser mesh of k-points may change the gradient by up to a quarter, or by 0.04 × 10²¹ V/m² where it is small.", "The remaining notes are on the crystal's structure and ground state.", "The magnetic order is undecided, since no order with opposed spins was tried."]}, "run_times": {"this_property": ["r²SCAN single point with electric field gradients, 2 runs (9 atoms, spin-polarised): 43 s (1,584 k-points) and 76 s (3,150 k-points) on 16 vCPUs (AMD EPYC).", "r²SCAN single point (9 atoms, 9×9×9 k-mesh, spin-polarised): 41 s on 16 vCPUs (AMD EPYC).", "Together these used 43 vCPU-minutes."]}}